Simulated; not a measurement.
{"material": "amorphous SiO₂/largely crystalline HfO₂ with an oxide layer of 75% P and 25% Ba", "family": "dipole layers between amorphous silica and largely crystalline hafnia", "design": {"dopant": "P", "codopant": "Ba", "share": 25}, "added_cations_1e14_per_cm2": {"Ba": 1.81, "P": 5.44}, "method": "Learned potentials made this structure. NEP89 quenched the two films, and PET-MAD relaxed them, and then, with every mass set to 25 u, melted the middle of the stack at 5000 K, held it at 3200 K for 4.5 ps, cooled it to 1400 K in 9 ps and then to 100 K, and relaxed it. r²SCAN at 500 eV (PAW, Γ point, dipole correction) then relaxed it for up to 12 steps, towards 0.12 eV/Å. Atoms tagged 0 stayed where the potentials put them, and those tagged 2 moved as one body. The undoped stacks' and crystalline oxides' values were calculated beforehand in the DFT code, with the same PAW files. A threshold shift is the vacuum step of a blank, which is the same stack with a layer of HfO₂, less this stack's. In trials with P alone, no chain of bonds joined the silica to the hafnia in 3 of 16 cells. The shift of such a cell is that of two separate faces with the oxide between them, and not of a bonded gate stack.", "check_against_measurements": "This method missed its check: for six elements, differences between mean shifts were 0.32 V off, where 0.25 was allowed and predicting no change gives 0.44. That supports a large change's direction, and not its size. The other quantities are unchecked. No measured shift was compared for Ba. No measured shift was compared for P.", "limits": "There is no silicon channel, gate metal or fixed charge, and the layer was put at the interface by hand. The potentials have no explicit long-range electrostatics. PET-MAD's energies favour large dipoles more than r²SCAN's do, so it probably exaggerates differences between layers. The slab's free faces can set its gap. The melt's height is fixed by an assumed volume for each oxide, which the added thickness mostly repeats.", "note": "This is one small glass. Its step scatters from glass to glass by 0.6 to 1.2 V, depending on the layer, so only the mean of many is a prediction. A state's shares are as the DFT code divides it among the atoms, and another division would give other shares.", "zero_of_the_shifts": "The blank only adds HfO₂ to HfO₂, which should shift nothing, yet its vacuum step lies 0.26 ± 0.05 V from that of the stack with no layer, for an unknown cause. So the zero of these shifts is unsure by about that much, and those from the blank were mostly more negative than the measured ones.", "threshold_shift_of_all_cells_V": {"mean": -0.817, "standard_error": 0.097, "cells": 127, "mean_from_the_stack_with_no_layer": -0.553}, "r2SCAN": {"vacuum_step_hafnia_less_silica_eV": -1.265, "slab_gap_eV": 3.658, "highest_filled_state_shares": {"O": 0.92, "Si": 0.05, "Hf": 0.0, "Ba": 0.03, "P": 0.0}, "lowest_empty_state_shares": {"O": 0.39, "Si": 0.0, "Hf": 0.61, "Ba": 0.0, "P": 0.0}, "threshold_shift_V": -0.305, "largest_force_left_eV_per_angstrom": 0.324, "dopants": {"Ba": {"effective_coordination_number": 4.49, "oxygen_bond_angstrom": 2.622, "share_of_its_oxygens_on_Si": 0.18, "share_of_its_oxygens_on_Hf": 0.36}, "P": {"effective_coordination_number": 3.87, "oxygen_bond_angstrom": 1.538, "share_of_its_oxygens_on_Si": 0.18, "share_of_its_oxygens_on_Hf": 0.55}}, "Si_O_Si_bridges": 45, "oxygens_on_one_Si": 6, "O_O_bonds": 0}, "structure_from_the_learned_potentials": {"cell_angstrom": [10.5, 10.5, 30.0], "elements": "O Si Si O O Si Si O O Si O O O O O O Si Si O O O O O Si O O O O O Si O O Si Si Si O O O O O Si O Si O O Si O Si O O O O O O Si Si Si O Si O Si O O O O O Si Si Si O O O O O O O Hf O O Hf Hf O Hf O Hf O O Hf O O O Hf O O Hf O Hf O O Hf O O O O Hf O O O Hf Hf O O O Hf O Hf O Hf O O O Hf O Hf O Hf O O O Hf O O Hf O O Hf O Hf O O O Hf O O O O O O O O Ba O O P P P O O O O O P O P O O O P Ba", "tags": "0111011010010010000011001111000001011000110100110100011000110100110110001221211212112121121222211112112222122112222121112112211212111221221121221111111111111111111111111", "positions_angstrom": [[3.617, 1.126, 7.275], [0.38, 1.469, 11.564], [8.26, 0.885, 11.788], [8.027, 0.922, 10.171], [2.63, 7.328, 5.448], [6.619, 4.873, 10.822], [3.192, 1.959, 11.347], [6.095, 4.151, 5.685], [0.451, 8.131, 12.452], [1.507, 3.139, 6.071], [9.418, 0.23, 5.902], [1.753, 8.098, 9.918], [2.141, 4.634, 5.832], [0.182, 6.115, 5.894], [3.954, 0.666, 11.884], [10.441, 2.784, 5.738], [6.279, 2.517, 5.875], [1.749, 6.162, 6.224], [7.219, 9.412, 6.753], [8.988, 1.961, 7.825], [4.677, 8.665, 10.894], [9.435, 2.004, 12.103], [2.459, 2.173, 5.174], [8.832, 9.543, 6.854], [6.216, 3.425, 10.126], [3.73, 5.735, 12.541], [9.452, 7.838, 10.46], [2.979, 8.936, 12.89], [9.32, 8.074, 6.458], [2.61, 7.685, 8.544], [4.846, 8.746, 6.215], [6.202, 2.205, 7.474], [6.778, 5.261, 6.675], [10.251, 9.5, 12.946], [9.443, 6.507, 6.83], [0.098, 1.14, 9.969], [7.0, 1.214, 12.716], [1.699, 2.822, 7.666], [9.465, 6.393, 8.461], [7.808, 2.2, 5.423], [0.547, 7.58, 10.915], [5.869, 6.253, 10.461], [3.26, 8.761, 5.991], [0.334, 5.937, 10.74], [5.09, 1.649, 5.159], [9.194, 1.832, 6.2], [3.019, 1.663, 9.769], [4.226, 9.56, 12.212], [9.324, 9.931, 8.353], [8.201, 5.244, 10.656], [3.969, 6.852, 8.857], [2.619, 8.9, 7.469], [6.53, 4.688, 8.175], [1.682, 2.377, 11.796], [6.349, 0.298, 13.952], [3.077, 2.262, 8.302], [6.088, 8.315, 7.121], [6.265, 6.781, 6.631], [9.349, 6.245, 10.058], [5.53, 9.606, 13.23], [3.602, 1.123, 5.644], [5.696, 1.251, 14.994], [8.343, 5.433, 6.331], [1.749, 6.509, 7.832], [8.834, 9.915, 12.253], [0.746, 0.186, 12.492], [5.746, 3.326, 8.552], [9.244, 0.891, 9.068], [5.117, 7.531, 9.843], [5.972, 8.356, 8.754], [3.092, 10.142, 5.141], [4.138, 3.494, 8.402], [1.413, 0.767, 19.291], [0.262, 7.853, 22.835], [0.31, 9.604, 24.79], [9.412, 1.047, 18.794], [1.676, 9.603, 23.315], [0.491, 3.442, 18.996], [1.769, 2.18, 17.178], [6.925, 2.596, 23.334], [0.353, 7.93, 20.69], [5.514, 0.851, 22.845], [2.418, 2.582, 18.959], [3.896, 1.266, 19.724], [9.517, 4.347, 24.426], [9.514, 9.522, 20.347], [8.369, 9.6, 24.855], [10.45, 4.233, 20.762], [4.372, 3.803, 14.106], [8.036, 4.346, 23.047], [4.325, 9.403, 20.813], [6.925, 6.097, 23.333], [3.112, 9.601, 24.85], [8.371, 6.1, 24.855], [1.676, 2.602, 23.313], [6.217, 4.136, 19.109], [5.73, 7.782, 20.605], [4.379, 5.839, 15.584], [9.95, 7.113, 18.949], [6.928, 9.598, 23.329], [1.41, 9.679, 21.241], [4.193, 6.35, 20.866], [5.555, 2.596, 24.806], [5.509, 4.346, 22.847], [1.675, 6.103, 23.315], [2.791, 7.853, 23.031], [8.742, 4.927, 19.448], [8.039, 7.848, 23.042], [9.515, 7.849, 24.425], [5.561, 0.676, 20.728], [1.38, 5.954, 20.924], [5.511, 7.842, 22.847], [8.37, 2.596, 24.859], [9.517, 0.85, 24.424], [5.556, 6.094, 24.806], [8.144, 9.872, 18.879], [0.259, 4.351, 22.834], [2.817, 9.872, 19.625], [6.086, 9.195, 18.668], [6.937, 0.989, 19.252], [0.312, 2.602, 24.791], [10.284, 2.401, 17.262], [6.308, 2.609, 21.196], [4.258, 4.35, 24.428], [5.554, 9.598, 24.796], [2.839, 6.164, 19.397], [1.938, 8.013, 19.379], [2.793, 0.85, 23.029], [8.336, 3.041, 17.475], [4.258, 7.849, 24.428], [1.984, 5.362, 17.674], [6.83, 9.552, 21.167], [10.48, 0.94, 20.659], [2.789, 4.355, 23.031], [0.311, 6.1, 24.792], [7.725, 2.905, 19.326], [0.264, 0.856, 22.833], [4.259, 0.849, 24.426], [8.765, 9.525, 16.912], [9.173, 2.647, 20.889], [8.042, 0.849, 23.039], [5.265, 4.506, 20.754], [3.112, 2.601, 24.842], [3.112, 6.103, 24.847], [0.945, 6.527, 15.694], [1.346, 2.631, 21.175], [3.454, 4.193, 19.72], [6.044, 4.576, 12.387], [3.714, 9.493, 17.819], [9.505, 1.11, 15.75], [3.027, 7.995, 15.037], [5.392, 8.337, 16.352], [4.601, 7.329, 18.653], [8.774, 6.451, 19.698], [8.981, 10.184, 15.538], [4.46, 4.475, 12.662], [7.678, 10.1, 14.74], [0.044, 4.253, 16.372], [4.374, 3.506, 16.59], [7.588, 7.391, 19.419], [2.291, 4.401, 15.376], [3.864, 4.445, 15.555], [4.029, 3.314, 11.713], [4.981, 8.59, 17.739], [10.034, 9.433, 14.614], [9.325, 6.446, 21.163], [6.602, 6.012, 21.259], [1.233, 5.216, 16.312], [6.833, 3.318, 15.463]]}, "structure_after_r2SCAN": {"cell_angstrom": [10.5, 10.5, 30.0], "elements": "O Si Si O O Si Si O O Si O O O O O O Si Si O O O O O Si O O O O O Si O O Si Si Si O O O O O Si O Si O O Si O Si O O O O O O Si Si Si O Si O Si O O O O O Si Si Si O O O O O O O Hf O O Hf Hf O Hf O Hf O O Hf O O O Hf O O Hf O Hf O O Hf O O O O Hf O O O Hf Hf O O O Hf O Hf O Hf O O O Hf O Hf O Hf O O O Hf O O Hf O O Hf O Hf O O O Hf O O O O O O O O Ba O O P P P O O O O O P O P O O O P Ba", "tags": "0111011010010010000011001111000001011000110100110100011000110100110110001221211212112121121222211112112222122112222121112112211212111221221121221111111111111111111111111", "positions_angstrom": [[3.617, 1.126, 7.275], [0.438, 1.352, 11.534], [8.334, 0.753, 11.773], [8.066, 0.903, 10.168], [2.63, 7.328, 5.448], [6.634, 4.814, 10.809], [3.211, 1.864, 11.325], [6.095, 4.151, 5.685], [0.595, 7.93, 12.381], [1.507, 3.139, 6.071], [9.418, 0.23, 5.902], [1.769, 8.063, 9.907], [2.141, 4.634, 5.832], [0.182, 6.115, 5.894], [3.96, 0.578, 11.869], [10.441, 2.784, 5.738], [6.279, 2.517, 5.875], [1.749, 6.162, 6.224], [7.219, 9.412, 6.753], [8.988, 1.961, 7.825], [4.75, 8.594, 10.963], [9.514, 1.852, 12.134], [2.459, 2.173, 5.174], [8.832, 9.543, 6.854], [6.237, 3.377, 10.108], [3.824, 5.486, 12.832], [9.491, 7.717, 10.493], [3.019, 8.83, 12.926], [9.32, 8.074, 6.458], [2.61, 7.685, 8.544], [4.846, 8.746, 6.215], [6.202, 2.205, 7.474], [6.778, 5.261, 6.675], [10.363, 9.303, 12.801], [9.443, 6.507, 6.83], [0.139, 1.138, 9.924], [7.066, 1.031, 12.684], [1.699, 2.822, 7.666], [9.465, 6.393, 8.461], [7.808, 2.2, 5.423], [0.601, 7.431, 10.852], [5.858, 6.186, 10.464], [3.26, 8.761, 5.991], [0.386, 5.802, 10.625], [5.09, 1.649, 5.159], [9.194, 1.832, 6.2], [3.034, 1.614, 9.747], [4.256, 9.502, 12.273], [9.324, 9.931, 8.353], [8.216, 5.172, 10.644], [3.969, 6.852, 8.857], [2.619, 8.9, 7.469], [6.53, 4.688, 8.175], [1.721, 2.28, 11.816], [6.487, 0.208, 14.005], [3.077, 2.262, 8.302], [6.088, 8.315, 7.121], [6.265, 6.781, 6.631], [9.372, 6.147, 10.037], [5.489, 9.609, 13.35], [3.602, 1.123, 5.644], [6.11, 1.219, 15.118], [8.343, 5.433, 6.331], [1.749, 6.509, 7.832], [8.946, 9.773, 12.138], [0.841, 0.003, 12.346], [5.746, 3.326, 8.552], [9.264, 0.892, 9.058], [5.138, 7.503, 9.85], [5.972, 8.356, 8.754], [3.092, 10.142, 5.141], [4.138, 3.494, 8.402], [1.821, 0.26, 18.844], [0.54, 7.287, 22.425], [0.588, 9.039, 24.38], [9.741, 0.478, 18.454], [1.954, 9.037, 22.905], [0.958, 2.821, 18.574], [1.875, 1.465, 16.569], [7.203, 2.03, 22.924], [0.644, 7.392, 20.284], [5.792, 0.285, 22.435], [2.882, 1.992, 18.173], [4.278, 0.69, 19.136], [9.795, 3.781, 24.016], [9.834, 8.98, 20.022], [8.647, 9.034, 24.445], [10.862, 3.635, 20.333], [4.535, 3.351, 14.058], [8.314, 3.78, 22.637], [4.613, 8.862, 20.394], [7.203, 5.531, 22.923], [3.39, 9.035, 24.44], [8.649, 5.534, 24.445], [1.954, 2.036, 22.902], [6.489, 3.604, 18.687], [6.009, 7.202, 20.195], [4.557, 5.138, 15.778], [10.232, 6.592, 18.557], [7.206, 9.032, 22.919], [1.743, 9.143, 20.809], [4.459, 5.782, 20.479], [5.833, 2.03, 24.396], [5.788, 3.78, 22.437], [1.953, 5.537, 22.905], [3.069, 7.287, 22.621], [9.089, 4.378, 19.05], [8.318, 7.282, 22.632], [9.793, 7.283, 24.015], [5.818, 0.115, 20.307], [1.68, 5.4, 20.525], [5.789, 7.276, 22.436], [8.648, 2.03, 24.449], [9.795, 0.284, 24.014], [5.834, 5.529, 24.396], [8.404, 9.316, 18.628], [0.538, 3.786, 22.424], [3.128, 9.3, 19.168], [6.361, 8.629, 18.256], [7.245, 0.44, 18.912], [0.59, 2.036, 24.381], [10.491, 1.866, 16.927], [6.565, 2.065, 20.785], [4.536, 3.784, 24.017], [5.833, 9.033, 24.386], [3.121, 5.606, 18.994], [2.233, 7.458, 18.966], [3.072, 0.285, 22.619], [8.56, 2.493, 17.225], [4.536, 7.283, 24.017], [2.054, 4.954, 17.327], [7.128, 8.991, 20.719], [10.879, 0.407, 20.227], [3.068, 3.789, 22.621], [0.589, 5.534, 24.382], [8.003, 2.353, 19.06], [0.542, 0.29, 22.423], [4.538, 0.283, 24.016], [8.92, 9.017, 16.658], [9.519, 2.116, 20.494], [8.32, 0.283, 22.629], [5.504, 3.947, 20.34], [3.391, 2.036, 24.432], [3.391, 5.537, 24.437], [0.946, 6.097, 15.372], [1.626, 2.059, 20.842], [3.713, 3.632, 19.251], [6.11, 4.445, 12.379], [4.013, 8.839, 17.347], [9.594, 0.667, 15.49], [3.228, 7.345, 14.748], [5.732, 7.624, 15.964], [4.919, 6.732, 18.281], [9.079, 5.897, 19.317], [9.052, 9.762, 15.331], [4.57, 4.228, 12.713], [7.72, 9.716, 14.588], [0.123, 3.791, 16.09], [4.109, 2.792, 16.514], [7.868, 6.805, 19.017], [2.357, 4.012, 15.05], [3.862, 3.854, 15.47], [4.072, 3.228, 11.644], [5.301, 7.963, 17.327], [10.091, 9.03, 14.411], [9.604, 5.936, 20.775], [6.873, 5.429, 20.84], [1.256, 4.802, 16.004], [6.93, 3.478, 15.743]]}, "run_times": ["melt and quench of 2 cells with the learned potential PET-MAD, 64 runs (169 atoms): 2,009 to 7,471 s each on 4 vCPUs (AMD EPYC, Intel Xeon).", "r²SCAN relaxation, 128 runs (169 atoms): 152 to 1,384 s each on 16 vCPUs (AMD EPYC, Intel Xeon).", "HSE06 single point, 4 runs (169 atoms): 619 to 763 s each on 16 vCPUs (AMD EPYC)."]}